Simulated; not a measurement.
{"formula": "HfNiCuSi2", "space_group": "I-4m2", "property": "phonon-limited electrical resistivity", "method": {"name": "Harmonic phonons and their coupling to the electrons by linear response in r²SCAN, without spin–orbit coupling, and then the Boltzmann equation, whose result our own script scales to the converged plasma energy", "program": "dft", "known_error": "In our tests it gave 0.35 to 1.6 times the measured resistivities of 37 compounds, and typically 0.85 times."}, "notes": ["The mesh of phonons stands for a supercell 11 Å wide. The electrons' smearing of 0.4 eV, with which the phonons were calculated, can hide a weak charge-density wave. For the sums over the Fermi surface, the phonons and their coupling were interpolated onto a much denser mesh.", "The resistivity that is given without an axis is the inverse of the conductivity's mean over directions, the mean free path is a mean too, and the plasma energy a root mean square.", "In our tests on 20 superconductors, λ in r²SCAN was typically 1.5 times the value inferred from experiment."], "caution": "Some of these results are doubtful; see the notes after them.", "structure": {"cell": {"a": 3.706, "c": 9.927}, "sites": [["Hf", "2a", 0, 0, 0], ["Ni", "2c", 0, 0.5, 0.25], ["Cu", "2d", 0, 0.5, 0.75], ["Si", "4e", 0, 0, 0.3848]], "relaxed_in": "r²SCAN", "starting_structure": "a guess, made by putting other elements into another crystal's structure, and relaxing or resizing it with learned potentials"}, "values": {"resistivity_300K_microohm_cm": 12, "resistivity_by_axis_300K_microohm_cm": {"a": 12, "c": 12}, "resistivity_rise_300K_percent_per_K": 0.38, "resistivity_77K_microohm_cm": 1.6, "resistivity_of_8nm_wire_along_best_of_three_axes_300K_microohm_cm": 29, "current_weighted_mean_free_path_300K_nm": 15, "drude_lifetime_300K_fs": 21, "electronic_thermal_conductivity_by_wiedemann_franz_300K_W_per_m_K": 62, "plasma_energy_eV": 4.4, "plasma_energy_by_axis_eV": {"a": 4.4, "c": 4.3}, "root_mean_square_fermi_speed_1e6_m_per_s": 0.64, "states_of_both_spins_at_fermi_level_per_eV_per_atom": 0.24, "electron_phonon_coupling_lambda": 0.19, "transport_electron_phonon_coupling": 0.21, "phonon_energy_below_which_half_of_the_transport_coupling_lies_meV": 18, "phonon_energy_below_which_half_of_the_resistivity_at_77K_lies_meV": 14}, "ground_state": {"method": "r²SCAN", "program": "dft", "energy_above_hull_meV_per_atom": 0, "magnetic_order": "none"}, "notes_on_the_results": {"notes": ["In μΩ cm, the resistivity is 1207 times the transport coupling, λ_tr, over the square of the plasma energy in eV, times 0.92 for how fully 300 K excites the phonons, and times 0.99 for the rest: the current favours the states that scatter least, and the bands change within kT of the Fermi level. The rise with temperature and the value at 77 K are by Ziman's formula, which at 77 K lay 10 to 80% above the full Boltzmann equation in our tests.", "The wire is a square one along c, the best of three directions at right angles, whose walls scatter every electron diffusely. Wires in other directions may differ: in our two tests on cubic metals, they gave up to 7% more in NiAl, and about twice as much in ReO₃.", "The mean free path isn't scaled to the converged plasma energy, and its convergence with the mesh for the Fermi surface wasn't checked. With an eighth of the points on the mesh for the Fermi surface, the resistivity comes out within 1%, and the wire's differs by under 1%. The full mesh's density of states is within 3% of the converged one. The phonons' own mesh wasn't refined. The phonons were calculated directly at none of the wavevectors that would double the primitive cell, so an instability there could be missed."]}, "run_times": {"this_property": ["r²SCAN single point, 2 runs (5 atoms): 6 s (147 k-points) and 18 s (1,600 k-points) on 4 vCPUs (Intel Xeon).", "r²SCAN relaxation (5 atoms, 576 k-points, 2 steps): 12 s on 4 vCPUs (Intel Xeon).", "r²SCAN DFPT electron–phonon coupling with its ground state, Boltzmann resistivity and Eliashberg equations (5 atoms, 9×9×9 k-mesh, 3×3×3 q-mesh, 22×22×22 fine k- and q-mesh): 15 min on 60 vCPUs (Intel Xeon).", "Together these used 15 vCPU-hours."]}}